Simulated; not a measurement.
{"material": "amorphous SiO₂/largely crystalline HfO₂ with an oxide layer of Ac, at 10.9×10¹⁴ cations/cm²", "family": "thinner and thicker dipole layers between amorphous silica and largely crystalline hafnia", "design": {"dopant": "Ac", "codopant": null, "share": 50, "cations": 12}, "added_cations_1e14_per_cm2": {"Ac": 10.88}, "method": "Learned potentials made this structure. NEP89 quenched the two films, and PET-MAD relaxed them, and then, with every mass set to 25 u, melted the middle of the stack at 5000 K, held it at 3200 K for 4.5 ps, cooled it to 1400 K in 9 ps and then to 100 K, and relaxed it. r²SCAN at 500 eV (PAW, Γ point, dipole correction) then relaxed it for up to 12 steps, towards 0.12 eV/Å. Atoms tagged 0 stayed where the potentials put them, and those tagged 2 moved as one body. The undoped stacks' and crystalline oxides' values were calculated beforehand in the DFT code, with the same PAW files. A threshold shift is the vacuum step of a blank, which is the same stack with a layer of HfO₂, less this stack's. The blank's layer has as many cations as this one. What HSE06 adds to the blank is taken from a blank with eight. No cell was tested for whether bonds still join the silica to the hafnia.", "check_against_measurements": "At this dose the method failed its check. With La, Al and Y, mean shifts from the blank were 0.37 V off, where predicting no shift gives 0.29, though the three came out in the measured order. From the stack with no layer, which wasn't the check's zero, they were 0.20 V off. The measured values were interpolated or scaled from other doses, and the other elements and quantities are unchecked at this one. No measured shift was compared for Ac.", "limits": "There is no silicon channel, gate metal or fixed charge, and the layer was put at the interface by hand. The potentials have no explicit long-range electrostatics. PET-MAD's energies favour large dipoles more than r²SCAN's do, so it probably exaggerates differences between layers. The slab's free faces can set its gap. The melt's height is fixed by an assumed volume for each oxide, which the added thickness mostly repeats.", "note": "This is one small glass. Its step scatters from glass to glass by 0.6 to 1.2 V, depending on the layer, so only the mean of many is a prediction. A state's shares are as the DFT code divides it among the atoms, and another division would give other shares.", "zero_of_the_shifts": "The blank only adds HfO₂ to HfO₂, which should shift nothing, yet its vacuum step lies 0.41 ± 0.05 V from that of the stack with no layer, for an unknown cause. So the zero of these shifts is unsure by about that much, and those from the blank were mostly more negative than the measured ones.", "threshold_shift_of_all_cells_V": {"mean": -0.761, "standard_error": 0.081, "cells": 127, "mean_from_the_stack_with_no_layer": -0.349}, "r2SCAN": {"vacuum_step_hafnia_less_silica_eV": -0.064, "slab_gap_eV": 3.776, "highest_filled_state_shares": {"O": 0.95, "Si": 0.0, "Hf": 0.05, "Ac": 0.0}, "lowest_empty_state_shares": {"O": 0.69, "Si": 0.13, "Hf": 0.04, "Ac": 0.14}, "threshold_shift_V": -1.826, "largest_force_left_eV_per_angstrom": 0.543, "dopants": {"Ac": {"effective_coordination_number": 5.39, "oxygen_bond_angstrom": 2.527, "share_of_its_oxygens_on_Si": 0.4, "share_of_its_oxygens_on_Hf": 0.58}}, "Si_O_Si_bridges": 40, "oxygens_on_one_Si": 16, "O_O_bonds": 0}, "structure_from_the_learned_potentials": {"cell_angstrom": [10.5, 10.5, 31.0], "elements": "O Si O O O O O O Si Si O O O Si O O O Si O O Si O O O Si Si O Si Si Si Si O O O O O O Si Si O Si O Si O O O O O Si Si O O O Si O O O Si O O Si O Si O O Si Si O O O O O Hf O O O Hf O O O O O O O O O Hf O Hf O O O O O O O Hf O O O O O Hf O Hf O O O Hf O Hf Hf Hf O O O Hf O Hf Hf O O O Hf Hf O Hf O Hf O O Hf O O O Hf O Hf Hf Hf O Hf O O O Ac Ac Ac Ac Ac Ac O O O O Ac O O O Ac Ac O O O O O O Ac Ac O O O Ac O", "tags": "110000110001111101010001101100011000100010010101110001001001010101101000212111222211222212122122111221111212222212121111211221222122111112122111111111111111111111111111111111", "positions_angstrom": [[9.234, 3.676, 11.904], [0.802, 1.1, 9.211], [7.84, 9.416, 5.535], [8.157, 5.403, 7.324], [1.144, 0.239, 5.782], [3.814, 4.537, 5.522], [4.986, 10.043, 10.286], [6.963, 0.921, 9.482], [5.002, 1.686, 6.057], [2.759, 5.348, 6.485], [5.724, 2.92, 5.312], [5.379, 0.91, 12.756], [7.304, 8.856, 9.96], [4.91, 10.123, 11.936], [6.955, 4.698, 11.357], [8.322, 8.117, 19.537], [7.448, 3.324, 8.833], [8.531, 4.97, 11.251], [1.737, 1.59, 7.904], [5.707, 8.834, 12.565], [8.158, 5.497, 5.697], [0.932, 2.723, 5.584], [3.029, 6.828, 5.904], [9.182, 5.04, 9.713], [1.285, 4.726, 13.53], [9.995, 9.21, 8.587], [10.037, 8.419, 9.989], [10.43, 2.583, 11.81], [6.322, 9.556, 6.101], [4.019, 7.942, 6.519], [8.679, 4.283, 8.375], [5.058, 5.616, 9.942], [9.052, 6.332, 11.888], [1.177, 5.092, 6.384], [6.14, 9.698, 7.719], [0.122, 8.522, 5.539], [3.282, 7.247, 15.167], [4.744, 5.787, 8.381], [5.435, 4.437, 5.766], [9.903, 0.354, 8.637], [5.424, 4.304, 10.919], [5.652, 0.36, 5.441], [0.051, 3.935, 6.162], [4.444, 4.348, 12.155], [9.838, 3.474, 7.556], [5.284, 2.953, 10.042], [8.956, 8.503, 7.575], [1.572, 0.094, 10.253], [1.978, 9.449, 11.381], [6.253, 2.251, 8.936], [4.578, 7.365, 7.956], [5.369, 8.294, 5.687], [9.338, 4.465, 5.208], [1.096, 0.917, 16.297], [8.583, 6.984, 5.297], [2.973, 9.179, 6.428], [0.346, 2.326, 10.241], [1.333, 9.26, 6.386], [5.412, 1.902, 7.603], [1.158, 3.299, 12.634], [9.041, 8.372, 5.953], [2.12, 2.161, 16.13], [1.845, 1.586, 6.284], [0.011, 5.029, 14.482], [5.596, 4.886, 7.328], [9.242, 0.936, 14.081], [6.324, 9.918, 9.32], [3.397, 1.702, 5.875], [2.511, 8.078, 10.678], [3.217, 5.222, 8.068], [0.969, 8.95, 7.942], [6.674, 5.241, 5.067], [6.62, 7.874, 25.506], [4.565, 2.604, 22.095], [0.076, 6.136, 25.88], [4.121, 5.973, 22.292], [6.884, 9.887, 19.042], [7.164, 1.345, 21.73], [2.518, 9.632, 25.927], [5.323, 9.623, 25.876], [2.836, 4.376, 24.103], [0.117, 4.387, 23.916], [5.294, 3.752, 15.367], [9.793, 2.768, 19.734], [2.518, 6.126, 25.921], [8.092, 0.877, 24.115], [6.618, 0.875, 25.503], [7.764, 9.628, 25.933], [9.685, 4.525, 21.216], [0.123, 0.878, 23.92], [8.553, 0.515, 19.559], [0.068, 2.639, 25.87], [2.842, 0.877, 24.112], [0.193, 1.222, 17.652], [5.373, 7.868, 23.918], [8.095, 7.881, 24.122], [4.749, 5.652, 15.823], [5.437, 0.661, 19.634], [0.711, 0.76, 21.053], [5.366, 4.373, 23.91], [2.512, 2.631, 25.922], [6.906, 3.129, 18.246], [9.1, 1.082, 21.404], [9.188, 6.338, 22.15], [5.369, 0.782, 21.71], [0.125, 7.893, 23.927], [7.422, 4.25, 21.068], [8.089, 4.383, 24.11], [3.956, 6.126, 24.393], [7.759, 2.628, 25.921], [9.207, 6.131, 24.406], [1.369, 4.38, 25.5], [5.598, 4.394, 21.816], [5.372, 0.87, 23.915], [3.94, 9.616, 22.208], [5.321, 6.119, 25.872], [8.071, 7.915, 21.527], [1.159, 5.037, 21.042], [4.834, 7.773, 21.692], [2.71, 5.309, 19.878], [5.317, 2.626, 25.869], [2.562, 4.53, 14.516], [3.706, 5.0, 17.416], [1.374, 7.881, 25.51], [1.369, 0.88, 25.504], [6.471, 6.637, 21.343], [3.958, 9.627, 24.398], [7.764, 6.124, 25.931], [9.202, 2.632, 24.396], [5.648, 8.927, 17.758], [0.074, 9.639, 25.891], [3.953, 2.627, 24.392], [9.266, 3.571, 16.827], [5.806, 6.179, 14.103], [9.212, 9.558, 22.172], [10.272, 7.263, 18.712], [9.446, 2.811, 22.306], [6.614, 4.376, 25.498], [1.196, 1.71, 19.397], [9.211, 9.632, 24.41], [2.843, 7.879, 24.115], [8.584, 2.108, 18.092], [2.752, 0.615, 18.85], [9.376, 5.586, 19.392], [0.83, 9.027, 12.464], [8.425, 8.682, 11.905], [3.902, 2.387, 14.049], [1.294, 9.124, 21.891], [7.832, 4.348, 15.065], [6.332, 9.987, 15.467], [0.944, 6.495, 10.25], [8.121, 1.974, 14.546], [1.569, 6.246, 18.503], [6.542, 5.838, 16.646], [4.691, 4.563, 20.023], [3.166, 8.889, 18.193], [6.383, 9.19, 21.143], [0.068, 0.892, 15.026], [10.335, 7.334, 16.75], [4.534, 2.425, 17.92], [1.137, 4.454, 16.779], [9.858, 1.263, 12.55], [1.585, 5.962, 12.508], [3.614, 7.427, 20.137], [7.477, 0.464, 17.321], [8.616, 9.932, 14.027], [3.271, 9.985, 12.269], [1.034, 8.133, 14.833], [6.931, 5.482, 18.957], [0.875, 8.603, 19.655], [4.736, 0.988, 15.896], [1.755, 9.923, 16.3], [4.184, 6.842, 12.719], [2.192, 3.417, 19.042]]}, "structure_after_r2SCAN": {"cell_angstrom": [10.5, 10.5, 31.0], "elements": "O Si O O O O O O Si Si O O O Si O O O Si O O Si O O O Si Si O Si Si Si Si O O O O O O Si Si O Si O Si O O O O O Si Si O O O Si O O O Si O O Si O Si O O Si Si O O O O O Hf O O O Hf O O O O O O O O O Hf O Hf O O O O O O O Hf O O O O O Hf O Hf O O O Hf O Hf Hf Hf O O O Hf O Hf Hf O O O Hf Hf O Hf O Hf O O Hf O O O Hf O Hf Hf Hf O Hf O O O Ac Ac Ac Ac Ac Ac O O O O Ac O O O Ac Ac O O O O O O Ac Ac O O O Ac O", "tags": "110000110001111101010001101100011000100010010101110001001001010101101000212111222211222212122122111221111212222212121111211221222122111112122111111111111111111111111111111111", "positions_angstrom": [[9.247, 3.492, 11.886], [0.816, 1.094, 9.191], [7.84, 9.416, 5.535], [8.157, 5.403, 7.324], [1.144, 0.239, 5.782], [3.814, 4.537, 5.522], [4.977, 10.068, 10.198], [6.984, 0.92, 9.456], [5.002, 1.686, 6.057], [2.759, 5.348, 6.485], [5.724, 2.92, 5.312], [5.329, 1.248, 12.387], [7.29, 8.809, 9.938], [4.953, 10.314, 11.837], [7.084, 4.688, 11.267], [9.195, 8.266, 19.343], [7.448, 3.324, 8.833], [8.67, 4.85, 11.234], [1.737, 1.59, 7.904], [5.889, 9.181, 12.562], [8.158, 5.497, 5.697], [0.932, 2.723, 5.584], [3.029, 6.828, 5.904], [9.294, 4.968, 9.692], [1.499, 4.914, 13.415], [9.995, 9.21, 8.587], [9.987, 8.417, 9.971], [10.646, 2.658, 11.73], [6.322, 9.556, 6.101], [4.019, 7.942, 6.519], [8.679, 4.283, 8.375], [5.17, 5.651, 9.904], [9.287, 6.158, 11.883], [1.177, 5.092, 6.384], [6.14, 9.698, 7.719], [0.122, 8.522, 5.539], [3.963, 7.458, 15.113], [4.744, 5.787, 8.381], [5.435, 4.437, 5.766], [9.903, 0.354, 8.637], [5.533, 4.351, 10.888], [5.652, 0.36, 5.441], [0.051, 3.935, 6.162], [4.632, 4.498, 12.172], [9.838, 3.474, 7.556], [5.288, 3.012, 10.011], [8.956, 8.503, 7.575], [1.674, 0.119, 10.163], [2.124, 9.442, 11.227], [6.254, 2.247, 8.948], [4.578, 7.365, 7.956], [5.369, 8.294, 5.687], [9.338, 4.465, 5.208], [1.717, 0.934, 16.132], [8.583, 6.984, 5.297], [2.973, 9.179, 6.428], [0.427, 2.37, 10.148], [1.333, 9.26, 6.386], [5.412, 1.902, 7.603], [1.308, 3.637, 12.326], [9.041, 8.372, 5.953], [2.57, 2.25, 15.824], [1.845, 1.586, 6.284], [0.21, 5.146, 14.358], [5.596, 4.886, 7.328], [9.771, 0.786, 13.967], [6.35, 9.908, 9.32], [3.397, 1.702, 5.875], [2.709, 8.132, 10.469], [3.217, 5.222, 8.068], [0.969, 8.95, 7.942], [6.674, 5.241, 5.067], [7.671, 8.097, 25.257], [5.542, 2.819, 21.898], [1.128, 6.358, 25.631], [5.16, 6.191, 22.101], [7.774, 10.021, 18.855], [8.149, 1.622, 21.532], [3.57, 9.854, 25.678], [6.374, 9.846, 25.627], [3.888, 4.599, 23.854], [1.169, 4.61, 23.667], [5.628, 4.181, 15.444], [10.705, 2.939, 19.45], [3.57, 6.349, 25.672], [9.144, 1.1, 23.866], [7.67, 1.097, 25.254], [8.816, 9.851, 25.684], [10.554, 4.7, 20.804], [1.175, 1.101, 23.67], [9.405, 0.659, 19.413], [1.12, 2.862, 25.621], [3.894, 1.099, 23.863], [0.97, 1.192, 17.576], [6.425, 8.091, 23.669], [9.147, 8.104, 23.873], [5.622, 6.129, 15.721], [6.415, 0.902, 19.43], [1.677, 1.003, 20.782], [6.417, 4.596, 23.661], [3.564, 2.853, 25.673], [7.82, 3.418, 17.796], [10.083, 1.292, 21.185], [10.146, 6.534, 21.84], [6.375, 1.021, 21.479], [1.177, 8.115, 23.678], [8.353, 4.484, 20.716], [9.141, 4.605, 23.861], [5.008, 6.348, 24.144], [8.811, 2.851, 25.672], [10.259, 6.354, 24.157], [2.42, 4.603, 25.25], [6.562, 4.61, 21.551], [6.423, 1.093, 23.666], [4.933, 9.868, 21.999], [6.373, 6.342, 25.623], [9.012, 8.116, 21.346], [2.051, 5.217, 20.599], [5.768, 8.012, 21.474], [3.672, 5.6, 19.474], [6.369, 2.849, 25.62], [2.753, 4.631, 14.376], [4.983, 6.105, 17.653], [2.426, 8.104, 25.261], [2.421, 1.103, 25.255], [7.393, 6.87, 21.083], [5.01, 9.85, 24.149], [8.816, 6.347, 25.682], [10.254, 2.854, 24.147], [6.504, 9.021, 17.603], [1.126, 9.862, 25.642], [5.004, 2.85, 24.143], [10.132, 3.323, 16.459], [6.383, 6.622, 13.845], [10.193, 9.772, 21.946], [11.068, 7.472, 18.476], [10.432, 3.056, 22.036], [7.666, 4.598, 25.249], [2.158, 1.885, 19.093], [10.263, 9.854, 24.161], [3.895, 8.102, 23.866], [9.399, 2.208, 17.94], [3.663, 0.771, 18.588], [10.246, 5.702, 18.953], [0.941, 8.929, 12.206], [8.314, 8.41, 11.974], [4.297, 2.641, 14.06], [2.328, 9.331, 21.551], [8.421, 4.207, 15.036], [6.986, 10.157, 15.347], [1.003, 6.6, 10.36], [8.56, 1.733, 14.428], [2.399, 6.517, 18.153], [7.547, 6.102, 16.273], [5.561, 4.716, 19.818], [3.921, 8.822, 17.81], [7.331, 9.424, 20.966], [0.555, 0.625, 14.98], [10.89, 7.579, 16.558], [5.441, 2.578, 17.796], [1.616, 4.611, 16.616], [10.443, 1.289, 12.545], [1.866, 6.236, 12.544], [4.345, 7.69, 20.08], [8.286, 0.596, 17.172], [9.165, 9.776, 13.857], [3.351, 9.967, 12.227], [1.422, 8.382, 14.61], [7.67, 5.853, 18.636], [1.716, 8.83, 19.362], [5.493, 1.292, 15.756], [2.506, 10.025, 16.07], [4.432, 7.048, 12.703], [3.149, 3.658, 18.553]]}, "run_times": ["melt and quench of 2 cells with the learned potential PET-MAD, 64 runs (174 atoms): 2,699 to 5,147 s each on 4 vCPUs (AMD EPYC, Intel Xeon).", "r²SCAN relaxation, 128 runs (174 atoms): 419 to 4,135 s each on 16 vCPUs (AMD EPYC, Intel Xeon).", "a step, with no result as it stopped with an error, 8 runs: 7 to 9 s each on 16 vCPUs (AMD EPYC, Intel Xeon)."]}